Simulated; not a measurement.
{"property": "XPS core-level shifts at a defect", "host": "α-Al₂O₃", "formula": "Al2O3", "space_group": "R-3c", "defect": "C on a site of O next to N on a site of O", "symbol": "C_O–N_O(+3)", "charge": 3, "series": ["Core-level shifts of C in α-Al₂O₃", "Core-level shifts of N in α-Al₂O₃", "Core-level shifts of the host's atoms around a guest on a site of O next to N on a site of O in α-Al₂O₃"], "method": "Every value is calculated by DFT, and not measured, in the plane-wave PAW program VASP 6.6.1. The cell has 190 sites, on a lattice from r²SCAN in our DFT code, with one mean-value k-point, a cutoff of 410 eV and the PAW files Al_GW, C, N and O. The start is the lowest state of this charge in an earlier search of many sites, shapes and spins, in r²SCAN and HSE06. Its relaxation is in the meta-GGA r²SCAN, as a closed shell. That state's bonds, charges and core levels are used to choose at most three atoms, within 5.5 Å of the defect. On that structure, r²SCAN, the screened hybrid HSE06 and the GGA PBEsol give each one's binding energy as the difference of two total energies (ΔSCF), without and with a whole core hole. Its electron leaves the cell, the valence electrons relax, and the atoms and the other core electrons are held. The hole has no spin, and there is no spin–orbit coupling. Such an energy holds a constant of the PAW file, so only its shift is given, from a reference in the same supercell. Our own code aligns each cell with the perfect one by its far atoms' core levels, and takes out the potential of a charged defect's images, as Kumagai and Oba's point charges (Phys. Rev. B 89, 195205) in the crystal's calculated static permittivity. Bader charges are from critic2, with the smooth valence density summed in the whole density's basins, so they can differ from all-electron ones. The warm-ups start from neutral atoms' density, which in a charged cell draws a harmless warning from VASP's mixer (BRMIX).", "definitions": "A positive shift is to a higher binding energy. It's that between two peaks of one sample, with one Fermi level, in the limit of few defects. A defect that moves the Fermi level also moves all the peaks together, which isn't counted. A charged defect's own potential is counted, with no screening by free carriers or by a nearby defect of the other sign. The initial-state part is from the Kohn–Sham core level in the ground state, and the screening part is the rest, which is negative where the electrons screen the hole better than at the reference. The final state is the one that an SCF with a closed shell reached, and there are no satellites, widths or intensities. Few atoms lie beside a dilute defect, so a shift doesn't show that its peak could be seen. A small v is a vacancy.", "lab_check": "This method missed its lab check, whose mark was a mean miss of 25%. On 36 shifts of a host's atom with one or two known bonds changed, r²SCAN's mean miss was 0.63 eV, or 56% of the measured shifts' mean size (59% in HSE06 and 52% in PBEsol). Of the 34 that were measured at 0.3 eV or more, it gave 33 the right sign and 1 almost no shift, but it gave the smaller shift of Si–H in silicon the wrong sign. All are lines of O, C, Si, Ge or As, so no metal's line was checked, and none was measured at a lone defect in a bulk crystal. They are of the same bond at a surface, at an interface or in a film, where its strain, screening and charge differ. Our shift was too large in 13 of the 14 where our defect was charged (mostly O–H), and too small in 15 of the 22 where it was neutral. On 6 shifts between two forms of a guest, mostly in heavily doped or implanted samples, r²SCAN's mean miss was 2.55 eV (89%), with every sign right. Most of that miss is from two shifts in SiO₂ between forms of opposite charge, which it made about 2.5 times too large.", "known_error": "In our tests in r²SCAN, a cell about twice as large moved 35 shifts at 16 charged defects by a mean 0.02 eV (1.5% of their mean size) and at most 0.08, and 12 shifts at 6 neutral ones by a mean 0.04 eV (6%) and at most 0.15, at a deep defect in silicon. A cutoff of 600 eV with harder PAW files for the light elements moved 20 shifts by a mean 0.01 eV (0.7%). Like atoms' core levels in the perfect cells differ by up to 0.04 eV, and mostly by under 0.01, so a shift of under 0.1 eV means little. Searching 61 defects again, with three times the random moves, found a lower state at 7 of their 183 stable charges (4%).", "notes": ["In our tests on a few gas molecules, the frozen core of this PAW file for Al put two Al 2p shifts a mean 0.15 eV (12%) off all-electron ΔSCF's in PySCF."], "lines": [{"line": "C 1s", "atom": "C1", "which": "the defect's own C", "neighbours_in_r²SCAN": "1 N at 1.29 Å, 1 O at 1.47 Å and 2 Al at 2.18 to 2.22 Å", "Bader_charge_in_r²SCAN_e": 0.58, "against": "the line of C_Al(+1) in the same crystal", "note": "With the hole the lowest empty level lies only 0.19 eV in PBEsol above the highest filled one, at this k-point. So some charge may have fallen towards that hole, or another final state may lie close by, and this shift is less sure. With the hole in the reference the lowest empty level lies only 0.16 eV in r²SCAN and 0.14 eV in PBEsol above the highest filled one, at this k-point. So some charge may have fallen towards that hole, or another final state may lie close by, and this shift is less sure.", "shift_eV": {"r²SCAN": -2.94, "HSE06": -2.97, "PBEsol": -2.62}, "agreement_between_methods": "The three methods agree on the sign. They span 0.35 eV, or 12% of their mean size.", "parts_in_r²SCAN_eV": {"initial_state": -2.25, "screening": -0.69}, "alignment_and_images_included_in_r²SCAN_eV": 0.74, "reference_sites_in_r²SCAN": [{"neighbours": "3 O at 1.30 Å", "Bader_charge_e": 2.31}]}, {"line": "N 1s", "atom": "N2", "which": "the defect's own N", "neighbours_in_r²SCAN": "1 C at 1.29 Å and 3 Al at 1.93 to 2.15 Å", "Bader_charge_in_r²SCAN_e": -1.79, "against": "the line of N_O(-1) in the same crystal", "shift_eV": {"r²SCAN": 5.48, "HSE06": 5.53, "PBEsol": 5.22}, "agreement_between_methods": "The three methods agree on the sign. They span 0.31 eV, or 6% of their mean size.", "parts_in_r²SCAN_eV": {"initial_state": 5.8, "screening": -0.32}, "alignment_and_images_included_in_r²SCAN_eV": 1.37, "reference_sites_in_r²SCAN": [{"neighbours": "4 Al at 1.82 to 1.89 Å", "Bader_charge_e": -2.32}]}, {"line": "Al 2p", "atom": "Al5", "which": "the Al whose bonds the defect changes most, or one of several such, which is on or near a site of its own, 2.0 Å from the nearest part of the defect", "neighbours_in_r²SCAN": "4 O at 1.74 to 1.96 Å, 1 N at 1.99 Å and 1 C at 2.22 Å", "Bader_charge_in_r²SCAN_e": 2.48, "against": "the line of Al in the perfect crystal", "shift_eV": {"r²SCAN": 1.53, "HSE06": 1.55, "PBEsol": 1.5}, "agreement_between_methods": "The three methods agree on the sign. They span 0.05 eV, or 3% of their mean size.", "parts_in_r²SCAN_eV": {"initial_state": 1.62, "screening": -0.09}, "alignment_and_images_included_in_r²SCAN_eV": 1.01, "reference_sites_in_r²SCAN": [{"neighbours": "6 O at 1.86 to 1.97 Å", "Bader_charge_e": 2.51}]}], "structure_in_r²SCAN": {"shape": "One C lies between the sites, with 1 N at 1.29 Å, 1 O at 1.47 Å and 2 Al at 2.18 to 2.22 Å. One N lies 0.57 Å from a 4-fold site of O, with 1 C at 1.29 Å, 3 Al at 1.93 to 2.15 Å and 1 O at 2.27 Å. A 4-fold site of O is empty, 1.36 Å from the C and 2.25 Å from the N. Those two atoms are 1.29 Å apart.", "largest_force_eV_per_Å": 0.03, "triplet_above_the_closed_shell_at_this_structure_and_k_point_eV": 2.71, "nearest_and_most_shifted_atoms": {"columns": "atom, x, y and z (Å from the defect's middle), Bader charge (e), and initial-state shift (eV; Al 2p, C 1s, N 1s and O 1s) from its own site in the perfect crystal, or for one of the defect's own atoms from its reference", "rows": ["C1 -0.429 -0.085 0.168 +0.58 -2.25", "N2 0.377 0.670 0.835 -1.79 +5.80", "O3 -1.542 -0.532 1.020 -1.41 +3.61", "Al4 -0.952 0.920 2.214 +2.49 +1.12", "Al5 1.687 -0.742 0.326 +2.48 +1.62", "Al6 -0.981 0.932 -1.961 +2.48 +1.38", "Al7 -0.954 -2.181 -0.137 +2.48 +1.74", "Al8 1.495 2.158 -0.236 +2.51 +1.29", "Al9 1.637 -0.577 -2.479 +2.49 +1.26", "O10 0.585 -2.008 1.150 -1.65 +1.56", "O11 2.169 0.590 -1.032 -1.68 +1.54", "O12 2.190 -1.845 -1.023 -1.68 +1.60", "O13 -2.547 0.715 -1.024 -1.64 +1.31", "O14 0.568 0.766 -3.115 -1.67 +1.40", "O15 -0.163 2.309 -1.059 -1.66 +1.09", "Al16 1.565 2.262 2.576 +2.50 +1.19", "O17 -1.591 -3.219 1.197 -1.67 +1.45"]}, "references": {"C_Al(+1)": "One C lies 0.86 Å from a 6-fold site of Al, with 3 O at 1.30 Å.", "N_O(-1)": "One N lies on a 4-fold site of O, with 4 Al at 1.82 to 1.89 Å."}, "primitive_cell_Å": ["-4.7596 0.0000 0.0000", "2.3798 -4.1219 0.0000", "-2.3798 1.3740 4.3321"], "supercell_matrix": [[-2, -3, -1], [0, 2, -1], [3, 0, -1]], "nearest_image_Å": 12.7}, "run_times": ["r²SCAN relaxation in VASP, with core levels and a triplet's single point, 3 runs (190 atoms): 639 to 756 s each on 16 vCPUs (AMD EPYC).", "r²SCAN relaxation of the perfect cell in VASP, with core levels and Bader charges (190 atoms): 284 s on 16 vCPUs (AMD EPYC).", "r²SCAN single point in VASP, and its Bader charges in critic2, 4 runs (190 atoms): 181 to 302 s each on 16 vCPUs (AMD EPYC).", "r²SCAN single points without a core hole and with each, in VASP, from a semilocal warm-up, 5 runs (190 atoms): 305 to 570 s each on 16 vCPUs (AMD EPYC).", "HSE06 single point without a core hole, in VASP, from a semilocal warm-up, 4 runs (190 atoms): 892 to 1,261 s each on 16 vCPUs (AMD EPYC, Intel Xeon).", "HSE06 single point with a core hole, in VASP, from a semilocal warm-up, 7 runs (190 atoms): 987 to 1,667 s each on 16 vCPUs (AMD EPYC, Intel Xeon).", "PBEsol single points without a core hole and with each, in VASP, from a semilocal warm-up, 5 runs (190 atoms): 150 to 550 s each on 16 vCPUs (AMD EPYC).", "PBEsol single point without a core hole, in VASP, from a semilocal warm-up (190 atoms): 63 s on 16 vCPUs (Intel Xeon)."]}